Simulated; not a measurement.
{"formula": "Ca2LaAu6", "space_group": "P6/mmm", "property": "Bader charges", "method": {"name": "r²SCAN, with Bader's analysis of the density", "program": "our DFT code", "known_error": "In our tests on over 100 crystals, our DFT code's and VASP's mean charges of an element differed by 0.01 e in the median, and by about 0.3 e at most, in perchlorates, where our DFT code's match a calculation with all the electrons."}, "notes": ["A Bader charge is not an oxidation state: in a salt it's usually smaller, and in an alloy it also counts how the atoms share the space.", "Our own script averages the atoms' charges, and gives any maximum of the density on a bond between two like atoms of a non-metal or metalloid to those atoms.", "Electrons between the atoms, as in an electride, count as an atom's unless the density has a maximum there.", "The values leave out spin–orbit coupling."], "values": {"mean_charges_e": {"Ca": 1.48, "La": 1.67, "Au": -0.77}, "mean_basin_volumes_Å3": {"Ca": 14.0, "La": 21.1, "Au": 26.8}}, "structure": {"cell": {"a": 8.169, "c": 3.631}, "sites": [["Ca", "2c", "1/3", "2/3", 0], ["La", "1a", 0, 0, 0], ["Au", "6k", 0.3348, 0, 0.5]], "relaxed_in": "r²SCAN", "starting_structure": "a calculated one from the Alexandria database"}, "ground_state": {"method": "r²SCAN", "program": "our DFT code", "energy_above_hull_meV_per_atom": 19, "magnetic_order": "none"}, "run_times": {"this_property": ["Our DFT code, r²SCAN single point with Bader charges (9 atoms, 504 k-points): 28 s on 4 vCPUs (AMD EPYC)."]}}